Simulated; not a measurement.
{"formula": "La2Pd4AuAl3", "space_group": "P-4m2", "property": "Mössbauer parameters", "of": {"nucleus": "197Au"}, "method": {"name": "r²SCAN", "program": "dft", "known_error": "Those of linear gold(I) were 11 to 38% too small, and those of square-planar gold(III) up to 1.9 mm/s off, most of all where the measured one is near zero."}, "notes": ["Spin–orbit coupling is left out, which can move the gradients at and beside Au. In our tests it moved some heavy elements' by next to nothing, and Bi's in Bi₂Se₃ by over half.", "The line was fitted to shifts from −1.47 to +2.45 mm/s, so one outside that range may be further off."], "structure": {"cell": {"a": 4.297, "c": 10.823}, "sites": [["La", "2g", 0, 0.5, 0.2544], ["Pd", "1a", 0, 0, 0], ["Pd", "1b", 0.5, 0.5, 0], ["Pd", "2g", 0, 0.5, 0.6536], ["Au", "1c", 0.5, 0.5, 0.5], ["Al", "1d", 0, 0, 0.5], ["Al", "2g", 0, 0.5, 0.8835]], "relaxed_in": "r²SCAN", "starting_structure": "a calculated one from the Alexandria database"}, "values": {"sites": {"Au": {"isomer_shift_mm_per_s": null, "quadrupole_splitting_mm_per_s": 0.69, "Vzz_1e21_V_per_m2": 6.47, "asymmetry": 0, "Vzz_axis": "along c"}}}, "ground_state": {"method": "r²SCAN", "program": "dft", "energy_above_hull_meV_per_atom": 84, "magnetic_order": "none"}, "notes_on_the_results": {"notes": ["The parameters are for atoms at rest. Velocities are for the γ ray of 77.3 keV. The splitting has the sign of eQVzz, for the ground level's tabulated quadrupole moment Q of +547 mb (Stone, IAEA, INDC(NDS)-0833, 2021).", "At Au the isomer shift comes out as +3.72 mm/s.", "By Löwdin's projections in the DFT code, Au's d orbitals hold 9.64 electrons, and dxy + dx²−y² − (dxz + dyz)/2 − dz² is −0.01, with z along the axis of Vzz. These counts move charge from anions to cations, so they compare only between sites with like neighbours, and to about 0.03 electron. A positive imbalance makes Vzz more positive, but uneven p orbitals, which aren't counted, often outweigh it.", "The isomer shift is against a source in Pt, from the density at the nucleus by a straight line that is fitted to the measured shifts of 12 sites. It misses those by nearly a fifth of their range, so the shift isn't given as a value."]}, "run_times": {"this_property": ["r²SCAN single point with electric field gradients (10 atoms, 1,960 k-points): 4.2 min on 4 vCPUs (Intel Xeon).", "r²SCAN single point with electric field gradients on a coarser k-mesh as a check (10 atoms, 968 k-points): 66 s on 4 vCPUs (Intel Xeon).", "r²SCAN single point (10 atoms, 432 k-points): 32 s on 4 vCPUs (AMD EPYC).", "Together these used 23 vCPU-minutes."]}}